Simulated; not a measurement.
{"material": "amorphous Zn₇₇In₂₃ oxide", "family": "amorphous oxide semiconductors", "design": {"base": "Zn", "second": "In", "second_percent": 23, "third": null, "third_percent": 0, "fourth": null, "fourth_percent": 0}, "nominal_atomic_percent": {"In": 10.87, "O": 52.72, "Zn": 36.41}, "method": "The learned potential PET-MAD-S 1.6 cooled 6 melts of about 99 atoms (starting temperature 2900 to 3200 K) at 65 to 190 K/ps, with its pressure corrected to DFT's, to 45% of their starting temperature, and then to 300 K in a few ps. r²SCAN+rVV10 then relaxed each glass's atoms and volume at 0 K. Springs kept the hot anions from pairing. So fast a quench leaves more disorder than a real glass has, and the composition may really crystallise or unmix. VASP then calculated the cells in r²SCAN+rVV10 at one k-point, without spin. A cell counts as relaxed if no force is over 0.15 eV/Å. A learned potential proposes how the ions follow a strain or a field, and directions in which it slides are pinned. That can leave one cell's modulus a fifth too high. The moduli are Voigt's averages, an upper bound. Neighbours are counted within 1.32 times the cation's usual distance to its three nearest anions, and their means are over the cations. The mean bond length averages each kind of bond's median. The formation energy is from the elements' crystals and molecules, whose runs had their own cutoff and k-meshes, with no correction. The electrons' responses are plain r²SCAN's. ε∞ is from our DFT code, by perturbation theory on a 3×3×3 mesh, with the cells as VASP had relaxed them. The ions' part of κ is VASP's, with Born charges from a finite field at one k-point. The spectrum is VASP's, of independent electrons on a 3×3×3 mesh, with the empty bands raised by HSE06's shift. Tauc's line is fitted where α is 30,000 to 200,000 per cm, and no gap is given where it ends well below the cells' lowest transitions. The index is at 633 nm, from our DFT code's ε∞, with that spectrum's dispersion.", "check_against_measurements": {"summary": "Against measurements on dense films and bulk glasses of oxides and oxynitrides, this method's mean error, and its root-mean-square error in a change, were: density 1% low and 5% (45 cases); Young's modulus 18% low and 21% (29 cases); index 1% high and 3% (34 cases); dielectric constant κ 3% low and 37% (76 cases); Tauc gap 13% low and 23% (31 cases, and 1 with no value). Over amorphous materials of all sorts, they were 1% high and 2% for 50 bond lengths, and 1% high and 13% for 53 coordination numbers. No formation energy or thermal conductivity was compared. Those cases had ε∞ from VASP's finite field at one k-point, so the index and κ with our DFT code's ε∞ haven't been compared with measurements.", "properties": {"density": {"bar": "met", "least_change_taken_as_resolved": "12%"}, "Young's modulus": {"bar": "missed, with an error in a change of 21% (23% among films), against a bar of 11% and 64% for predicting no change", "least_change_taken_as_resolved": "26%"}, "refractive index": {"bar": "missed, with an error in a change of 4.1% among films, against a bar of 3.5% and 19% for predicting no change", "least_change_taken_as_resolved": "7%"}, "dielectric constant κ": {"bar": "missed, with an error in a change of 37% (45% among films), against a bar of 15% and 90% for predicting no change", "least_change_taken_as_resolved": "57%"}, "mean bond length": {"bar": "missed, with an error in a change of 2.7% among films, against a bar of 2% and 22% for predicting no change", "least_change_taken_as_resolved": "4%"}, "mean coordination number": {"bar": "missed, with an error in a change of 13% (15% among films), against a bar of 10% and 69% for predicting no change", "least_change_taken_as_resolved": "17%"}}}, "density_g_per_cm3": {"mean": 5.865, "standard_error": 0.072, "cells": 6}, "youngs_modulus_gpa": {"mean": 86.281, "standard_error": 5.089, "cells": 6}, "refractive_index": {"mean": 2.223, "standard_error": 0.014, "cells": 4}, "static_dielectric_constant": {"mean": 13.098, "standard_error": 0.585, "cells": 4}, "mean_coordination": {"mean": 4.346, "standard_error": 0.032, "cells": 6}, "mean_bond_length_angstrom": {"mean": 2.025, "standard_error": 0.005, "cells": 6}, "formation_energy_ev_per_atom": {"mean": -1.575, "standard_error": 0.009, "cells": 6}, "reuss_lower_bound_on_youngs_modulus_gpa": 76.664, "neighbours": {"In": {"O": {"number": 5.281, "median_distance_angstrom": 2.147}}, "O": {"In": {"number": 1.083, "median_distance_angstrom": 2.147}, "Zn": {"number": 2.817, "median_distance_angstrom": 1.978}}, "Zn": {"O": {"number": 4.069, "median_distance_angstrom": 1.978}}}, "notes_on_the_results": {"remarks": ["1 of the 6 melts showed Bragg peaks at first, and ended amorphous only when cooled again, faster.", "HSE06's highest filled and lowest empty levels at Γ, which may be a defect's, lie 1.89, 2.17, 2.08, 2.01 eV apart in the cells. It puts the six levels on each side of the gap 1.21 eV further apart, on average, than r²SCAN does.", "No Tauc gap is given, since the fitted line ends below the cells' lowest transitions.", "The cells' own indices are 2.189, 2.234, 2.215, 2.253, and those cells' mean density is 5.873 g/cm³.", "These cells' mean spectrum absorbs at the index's wavelength (α is about 2,000 cm⁻¹), so that figure is the real part."]}, "run_times": ["melt and quench on the learned potential PET-MAD-S 1.6 (97 atoms): 2,184 s on 16 vCPUs (Intel Xeon).", "r²SCAN response to a field in our DFT code, 4 runs (95 to 104 atoms): 27 to 38 s each on one H100."]}